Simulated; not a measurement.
{"formula": "Na2MgZnSb2", "space_group": "Ibam", "property": "refractive index and optical absorption", "method": {"name": "r²SCAN+rVV10 by independent particles, moved to HSE06's gap, without excitons, local fields, phonons or spin–orbit coupling", "program": "dft", "known_error": "In our tests on 54 crystals with direct gaps over 1.2 eV, it missed the refractive index measured below the gap by 3% on average, while Abbe numbers were about a quarter too high, and absorption near the edge was often only half the measured."}, "notes": ["If p, d or f levels of Sb form a band edge, spin–orbit coupling mixes them, which can brighten a weak or forbidden transition, though not one that parity forbids, and can shrink the spread between polarisations.", "Coordinates of k are in the reciprocal axes of the conventional cell.", "The remaining notes are on the crystal's structure and ground state.", "Without spin–orbit coupling, a narrow gap in r²SCAN+rVV10 of a compound of Sb, Te, Hg or Tl can be too wide as well as too narrow.", "With spin–orbit coupling a gap in r²SCAN+rVV10 is usually too narrow, so it needn't be nearer the real one than the gap without."], "caution": "Some of these results are doubtful; see the notes after them.", "values": {"refractive_index_at_long_wavelengths": 3.07, "electronic_permittivity": 9.4, "refractive_index_at_589_nm": 3.77, "refractive_index_at_589_nm_by_polarisation": {"along a": 3.83, "along b": 3.46, "along c": 4.0}, "birefringence_at_long_wavelengths": 0.206, "birefringence_at_589_nm": 0.546, "abbe_number": null, "onset_of_direct_absorption_at_1_per_μm_eV": 1.97, "onset_above_band_gap_eV": 1.0, "onset_of_direct_absorption_at_10_per_μm_eV": 2.43, "direct_absorption_at_589_nm_per_μm": 2.9, "efficiency_of_an_ideal_solar_cell_0.5_μm_thick_by_direct_absorption_percent": 10.9}, "structure": {"cell": {"a": 6.289, "b": 15.033, "c": 6.448}, "sites": [["Na", "8j", 0.2462, 0.3237, 0], ["Mg", "4a", 0, 0, 0.25], ["Zn", "4b", 0.5, 0, 0.25], ["Sb", "8j", 0.2395, 0.6123, 0]], "relaxed_in": "r²SCAN+rVV10", "starting_structure": "a calculated one from the Alexandria database"}, "ground_state": {"method": "r²SCAN+rVV10", "program": "dft", "energy_above_hull_meV_per_atom": 9, "magnetic_order": "none"}, "notes_on_the_results": {"notes": ["Every transition is moved up by 0.34 eV, which makes the least direct gap 1.21 eV, as in HSE06. The band gap in HSE06 is 0.97 eV, and without phonons nothing is absorbed between the two.", "The transition across r²SCAN+rVV10's least direct gap, at the zone-boundary point k = (0, 1, 0), is forbidden or nearly so: its Kane energy 2|p|²/m is under 0.01 eV. The first transition at that point whose mean Kane energy is 1 eV or more lies 1.52 eV higher.", "Direct absorption that is under 1 per μm, but can still matter in a thick piece, begins at the least direct gap of 1.21 eV.", "Some polarisation reaches 1 per μm at 1.90 eV, and at 2.28 eV all of them do, a spread of 0.38 eV. By axis, it is first reached at 1.93 eV along a, 2.28 eV along b and 1.90 eV along c.", "Up to 8 eV, the mean ε₂, smoothed by 0.1 eV, has a peak of 21 at 3.9 eV.", "Light of 589 nm lies above the direct gap, so the index there is the real part of a complex one, which we haven't tested and which can change fast with the wavelength. The mean index rises by 0.6432 from 656 to 486 nm, for an Abbe number of 4.3, which doesn't count, since the crystal absorbs at or near those wavelengths.", "Sunlight (AM1.5G) offers 50.1 mA/cm² above the band gap of 0.97 eV, of which a film 500 nm thick on a mirror, with no reflection at its front, absorbs 18.2 by direct transitions. With only the radiative loss of a perfect absorber with that gap, a film's efficiency would be 10.9%.", "Spin–orbit coupling, which is left out, narrows the least direct gap by 0.18 eV, and may move the onsets by as much. The absorption at 589 nm could then be much stronger.", "The onsets share the error of HSE06's gap. In our tests on 27 semiconductors to which it gave under 1 eV, HSE06 missed the measured gap by 0.2 eV on average."]}, "run_times": {"this_property": ["HSE06 single point (12 atoms, 64 k-points): 11 s on 16 vCPUs (AMD EPYC).", "r²SCAN+rVV10 single point with independent-particle optics (12 atoms, 120 k-points, 60-point k-mesh for the optics, 126 bands, k·p interpolation between the k-points): 70 s on 4 vCPUs (Intel Xeon).", "r²SCAN+rVV10 single point with independent-particle optics (12 atoms, 120 k-points, 1 k-point for the optics, 19 empty bands): 26 s on 4 vCPUs (AMD EPYC).", "Together these used 9.3 vCPU-minutes."]}}